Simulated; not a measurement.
{"formula": "C16H16O2", "space_group": "P2_1/c", "property": "Bader charges", "method": {"name": "r²SCAN+rVV10, with Bader's analysis of the density", "program": "our DFT code", "known_error": "In our tests on over 100 crystals, our DFT code's and VASP's mean charges of an element differed by 0.01 e in the median, and by about 0.3 e at most, in perchlorates, where our DFT code's match a calculation with all the electrons."}, "notes": ["Sites are numbered by element in the order of the structure's list, and are given only where an element's atoms differ by 0.05 e or more.", "A Bader charge is not an oxidation state: in a salt it's usually smaller, and in an alloy it also counts how the atoms share the space.", "Our own script averages the atoms' charges, and gives any maximum of the density on a bond between two like atoms of a non-metal or metalloid to those atoms."], "caution": "The crystal's structure or ground state is in some doubt; see the notes after the results.", "structure": {"cell": {"a": 5.523, "b": 9.801, "c": 12.162, "beta": 116.62}, "sites": [["C", "4e", 0.017, 0.0173, 0.3478], ["C", "4e", 0.0664, 0.5293, 0.9681], ["C", "4e", 0.1219, 0.0235, 0.1682], ["C", "4e", 0.1525, 0.5331, 0.7872], ["C", "4e", 0.2612, 0.6367, 0.0221], ["C", "4e", 0.3453, 0.6455, 0.8415], ["C", "4e", 0.3959, 0.6938, 0.9639], ["C", "4e", 0.4014, 0.1954, 0.9797], ["H", "4e", 0.0659, 0.5809, 0.3785], ["H", "4e", 0.1287, 0.5981, 0.196], ["H", "4e", 0.1302, 0.557, 0.6081], ["H", "4e", 0.2058, 0.226, 0.974], ["H", "4e", 0.3059, 0.6752, 0.1127], ["H", "4e", 0.2887, 0.094, 0.1844], ["H", "4e", 0.3776, 0.1696, 0.8881], ["H", "4e", 0.4599, 0.104, 0.0375], ["O", "4e", 0.4606, 0.699, 0.7852]], "relaxed_in": "r²SCAN+rVV10", "starting_structure": "a measured one from the Crystallography Open Database"}, "values": {"mean_charges_e": {"C": 0.1, "H": 0.05, "O": -1.18}, "charges_of_unlike_sites_e": {"C1": -0.03, "C2": 0.0, "C3": -0.02, "C4": -0.03, "C5": -0.04, "C6": 0.93, "C7": -0.03, "C8": -0.02, "H1": 0.02, "H2": 0.06, "H3": 0.04, "H4": 0.04, "H5": 0.1, "H6": 0.08, "H7": 0.05, "H8": 0.03}, "mean_basin_volumes_Å3": {"C": 9.8, "H": 6.3, "O": 17.7}}, "ground_state": {"method": "r²SCAN+rVV10", "program": "our DFT code", "energy_above_hull_meV_per_atom": 169, "magnetic_order": "none"}, "notes_on_the_results": {"notes": ["The remaining notes are on the crystal's structure and ground state.", "Its volume ends 6% smaller than in the measured structure from which it began. The calculation leaves out thermal and zero-point expansion.", "In our tests on crystals of molecules, so narrow a gap in r²SCAN+rVV10 was typically 25 to 40% narrower than HSE06's, which may itself be too narrow."]}, "run_times": {"this_property": ["Our DFT code, r²SCAN+rVV10 single point with Bader charges (68 atoms, 72 k-points): 39 s on 16 vCPUs (Intel Xeon)."]}}